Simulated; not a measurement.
{"formula": "Ti3Pd2Al2", "space_group": "R-3m", "property": "magnetic moments under pressure", "method": {"name": "r²SCAN, from cells of slightly less and more volume with the shape and atoms relaxed, at 0 K", "program": "dft", "known_error": "In our tests of r²SCAN on three strongly magnetic metals, the net moment's fall with pressure was within 12% of the measured one in two of them, but three times too small in YFe₂, and in 29 crystals whose d ln m/d ln V was 1 or more, another meta-GGA found no magnetic order in half, and typically differed by a factor of two in the rest."}, "notes": ["The remaining notes are on the crystal's structure and ground state.", "r²SCAN can give a metal moments that are too large, or that the real one lacks, and can choose the wrong order."], "structure": {"cell": {"a": 4.432, "c": 19.456}, "sites": [["Ti", "3a", 0, 0, 0], ["Ti", "6c", 0, 0, 0.1436], ["Pd", "6c", 0, 0, 0.2791], ["Al", "6c", 0, 0, 0.4208]], "relaxed_in": "r²SCAN", "starting_structure": "a calculated one from the Alexandria database"}, "values": {"log_moment_slope_with_log_volume": 0.55, "hydrostatic_bulk_modulus_GPa": 130}, "ground_state": {"method": "r²SCAN", "program": "dft", "energy_above_hull_meV_per_atom": 32, "magnetic_order": "ferromagnetic"}, "notes_on_the_results": {"notes": ["With 2% less and more volume (steps of 0.02 in ln V), and the shape and atoms relaxed, in the same magnetic order, the pressure changes by +2.70 and −2.49 GPa, which is a bulk modulus of 130 GPa. Each 1% of volume changes a by 0.28% and c by 0.43%.", "The integral of the spin density's size, which is 0.60 μB per atom, changes by −1.15% when squeezed and by +1.05% when stretched, so d ln m/d ln V is 0.55. The net moment changes by −0.033 and +0.029 μB per formula unit."]}, "run_times": {"this_property": ["r²SCAN relaxation in a fixed cell, 5 runs (7 atoms, 864 k-points, spin-polarised): from 12 s (1 step) to 31 s (3 steps) on 16 vCPUs (Intel Xeon), summing to 1.8 min."]}}